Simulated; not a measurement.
{"material": "amorphous SiO₂/largely crystalline HfO₂ with an oxide layer of 50% B and 50% Mo", "family": "dipole layers between amorphous silica and largely crystalline hafnia", "design": {"dopant": "Mo", "codopant": "B", "share": 50}, "added_cations_1e14_per_cm2": {"B": 3.63, "Mo": 3.63}, "method": "Learned potentials made this structure. NEP89 quenched the two films, and PET-MAD relaxed them, and then, with every mass set to 25 u, melted the middle of the stack at 5000 K, held it at 3200 K for 4.5 ps, cooled it to 1400 K in 9 ps and then to 100 K, and relaxed it. r²SCAN at 500 eV (PAW, Γ point, dipole correction) then relaxed it for up to 12 steps, towards 0.12 eV/Å. Atoms tagged 0 stayed where the potentials put them, and those tagged 2 moved as one body. The undoped stacks' and crystalline oxides' values were calculated beforehand in the DFT code, with the same PAW files. A threshold shift is the vacuum step of a blank, which is the same stack with a layer of HfO₂, less this stack's.", "check_against_measurements": "This method missed its check: for six elements, differences between mean shifts were 0.32 V off, where 0.25 was allowed and predicting no change gives 0.44. That supports a large change's direction, and not its size. The other quantities are unchecked. No measured shift was compared for B. No measured shift was compared for Mo.", "limits": "There is no silicon channel, gate metal or fixed charge, and the layer was put at the interface by hand. The potentials have no explicit long-range electrostatics. PET-MAD's energies favour large dipoles more than r²SCAN's do, so it probably exaggerates differences between layers. The slab's free faces can set its gap. The melt's height is fixed by an assumed volume for each oxide, which the added thickness mostly repeats.", "note": "This is one small glass. Its step scatters from glass to glass by 0.6 to 1.2 V, depending on the layer, so only the mean of many is a prediction. A state's shares are as the DFT code divides it among the atoms, and another division would give other shares.", "zero_of_the_shifts": "The blank only adds HfO₂ to HfO₂, which should shift nothing, yet its vacuum step lies 0.26 ± 0.05 V from that of the stack with no layer, for an unknown cause. So the zero of these shifts is unsure by about that much, and those from the blank were mostly more negative than the measured ones. This layer's mean shift is negative from the blank and positive from the stack with no layer, so the calculation doesn't show which way it moves a threshold.", "threshold_shift_of_all_cells_V": {"mean": -0.224, "standard_error": 0.072, "cells": 122, "mean_from_the_stack_with_no_layer": 0.048}, "r2SCAN": {"vacuum_step_hafnia_less_silica_eV": -1.462, "slab_gap_eV": 1.69, "highest_filled_state_shares": {"O": 0.95, "Si": 0.0, "Hf": 0.03, "B": 0.01, "Mo": 0.0}, "lowest_empty_state_shares": {"O": 0.35, "Si": 0.0, "Hf": 0.04, "B": 0.0, "Mo": 0.6}, "threshold_shift_V": 0.695, "largest_force_left_eV_per_angstrom": 0.116, "dopants": {"B": {"effective_coordination_number": 2.73, "oxygen_bond_angstrom": 1.346, "share_of_its_oxygens_on_Si": 0.09, "share_of_its_oxygens_on_Hf": 0.55}, "Mo": {"effective_coordination_number": 4.3, "oxygen_bond_angstrom": 1.813, "share_of_its_oxygens_on_Si": 0.11, "share_of_its_oxygens_on_Hf": 0.5}}, "Si_O_Si_bridges": 46, "oxygens_on_one_Si": 4, "O_O_bonds": 0}, "structure_from_the_learned_potentials": {"cell_angstrom": [10.5, 10.5, 30.0], "elements": "O Si Si O O Si Si O O Si O O O O O O Si Si O O O O O Si O O O O O Si O O Si Si Si O O O O O Si O Si O O Si O Si O O O O O O Si Si Si O Si O Si O O O O O Si Si Si O O O O O Hf O O O O O Hf O Hf O Hf O O O O Hf O O O O O Hf O Hf Hf O Hf O O Hf Hf O O O O Hf O O Hf O O Hf Hf O Hf Hf O Hf Hf O O O Hf O O O O Hf O Hf O O Hf Hf O O O O O O O O B B Mo O O O Mo O O B O O B O O Mo O O O O O O O Mo", "tags": "10001001011011011111001100001111101001110010110010011001110010110010011122221221212122121122222112222121121211221221121211111121211221122211111111111111111111111111111111", "positions_angstrom": [[0.674, 3.068, 10.686], [0.858, 0.258, 6.661], [0.683, 7.931, 6.313], [0.767, 7.976, 7.943], [6.987, 2.239, 12.931], [5.648, 7.048, 6.568], [1.409, 3.101, 6.726], [4.09, 5.952, 12.932], [6.904, 7.275, 5.515], [3.114, 1.496, 11.908], [7.724, 4.292, 14.597], [8.52, 2.298, 8.189], [4.618, 2.012, 12.016], [6.023, 10.37, 12.047], [2.857, 6.079, 8.033], [2.748, 10.497, 12.314], [3.132, 5.455, 14.152], [6.099, 1.459, 11.782], [5.417, 7.89, 11.654], [1.943, 8.974, 10.235], [10.346, 3.455, 6.468], [1.143, 9.414, 5.779], [2.264, 2.429, 12.878], [9.609, 8.846, 11.181], [4.306, 6.373, 5.912], [8.108, 4.556, 6.967], [7.948, 8.412, 7.6], [8.141, 2.042, 5.715], [0.276, 9.37, 12.22], [7.662, 2.588, 9.563], [9.424, 4.902, 11.304], [0.837, 5.721, 9.61], [3.956, 7.17, 11.878], [8.178, 8.204, 5.979], [6.467, 9.065, 11.221], [1.36, 10.481, 8.184], [1.685, 6.778, 5.785], [2.749, 1.634, 10.332], [6.388, 9.298, 9.614], [2.731, 8.039, 12.52], [8.206, 0.493, 6.269], [6.148, 6.028, 7.716], [9.848, 3.377, 11.504], [6.993, 0.261, 7.364], [1.718, 4.825, 13.617], [1.875, 9.233, 11.852], [1.627, 2.932, 8.313], [8.802, 3.104, 6.792], [9.946, 9.525, 9.734], [5.395, 8.51, 7.297], [6.852, 3.969, 9.218], [8.7, 2.512, 10.805], [3.4, 6.699, 10.44], [9.749, 0.4, 6.783], [2.838, 5.842, 6.439], [2.013, 2.962, 9.837], [9.82, 5.961, 10.164], [9.939, 7.302, 10.998], [6.639, 9.308, 8.032], [1.596, 1.596, 6.093], [1.197, 3.3, 13.668], [2.412, 4.269, 6.153], [8.053, 8.92, 11.608], [6.522, 1.631, 10.208], [9.667, 7.594, 5.79], [8.064, 9.692, 5.274], [2.479, 5.728, 9.554], [0.899, 9.18, 9.034], [7.376, 5.182, 8.284], [8.597, 5.966, 9.075], [10.202, 3.117, 13.062], [2.95, 4.257, 10.046], [4.563, 6.54, 22.914], [4.232, 8.289, 24.725], [3.084, 10.04, 24.299], [7.041, 4.79, 24.679], [8.344, 4.595, 20.217], [9.486, 8.293, 24.722], [7.084, 10.043, 22.72], [4.97, 0.765, 17.315], [0.42, 1.29, 23.193], [3.323, 6.713, 18.874], [5.677, 4.789, 23.201], [6.026, 8.259, 21.054], [3.087, 3.039, 24.297], [1.789, 4.795, 24.675], [10.358, 1.277, 17.363], [7.09, 6.534, 22.718], [1.214, 8.204, 16.639], [2.228, 6.446, 17.136], [4.56, 3.04, 22.906], [4.558, 10.043, 22.915], [9.811, 6.543, 22.91], [1.788, 1.29, 24.665], [9.485, 4.795, 24.726], [2.286, 10.246, 20.572], [0.65, 8.195, 21.132], [8.34, 6.54, 24.303], [5.675, 1.292, 23.204], [9.483, 1.286, 24.721], [8.338, 3.041, 24.308], [3.998, 4.89, 17.204], [1.835, 3.044, 22.713], [7.313, 6.363, 20.628], [6.863, 0.34, 17.451], [7.09, 3.04, 22.721], [0.647, 5.039, 20.923], [9.811, 3.044, 22.917], [0.697, 1.245, 21.087], [4.791, 8.278, 19.284], [9.804, 10.04, 22.904], [7.044, 8.29, 24.671], [1.817, 3.042, 20.593], [1.835, 10.037, 22.712], [1.839, 6.54, 22.713], [7.094, 2.859, 20.444], [4.742, 4.851, 19.184], [4.229, 1.294, 24.725], [10.051, 5.039, 18.961], [3.087, 6.539, 24.301], [3.117, 4.657, 20.379], [7.265, 10.152, 20.694], [2.09, 6.612, 20.588], [3.078, 1.554, 20.406], [0.936, 5.065, 17.474], [9.306, 6.445, 15.321], [0.426, 4.794, 23.198], [0.105, 3.064, 19.373], [1.791, 8.292, 24.67], [8.628, 4.765, 17.396], [0.676, 9.914, 19.337], [8.338, 10.039, 24.301], [7.041, 1.294, 24.68], [9.844, 1.155, 19.444], [5.967, 6.482, 19.15], [4.231, 4.786, 24.72], [0.424, 8.294, 23.195], [5.673, 8.291, 23.201], [8.572, 1.235, 21.002], [5.998, 1.202, 21.097], [5.939, 4.818, 21.088], [2.147, 2.582, 17.778], [8.819, 6.881, 19.122], [3.234, 8.384, 20.767], [2.81, 6.552, 15.258], [1.149, 2.738, 15.199], [3.813, 0.195, 17.678], [6.23, 8.025, 16.637], [9.859, 8.346, 19.737], [5.732, 3.218, 19.062], [6.235, 9.728, 19.035], [3.974, 4.265, 14.883], [1.408, 1.59, 16.606], [2.745, 0.306, 16.787], [8.638, 8.325, 21.09], [1.017, 9.246, 15.949], [5.855, 3.776, 16.165], [5.014, 8.108, 17.226], [4.591, 4.312, 16.106], [6.646, 6.733, 16.166], [0.781, 10.318, 15.338], [8.024, 5.523, 15.886], [0.719, 6.996, 19.063], [7.081, 9.08, 16.503], [3.553, 9.947, 18.806], [7.529, 1.491, 15.756], [5.07, 1.769, 14.689], [8.826, 9.717, 19.017], [7.868, 1.617, 18.717], [6.545, 2.561, 14.77]]}, "structure_after_r2SCAN": {"cell_angstrom": [10.5, 10.5, 30.0], "elements": "O Si Si O O Si Si O O Si O O O O O O Si Si O O O O O Si O O O O O Si O O Si Si Si O O O O O Si O Si O O Si O Si O O O O O O Si Si Si O Si O Si O O O O O Si Si Si O O O O O Hf O O O O O Hf O Hf O Hf O O O O Hf O O O O O Hf O Hf Hf O Hf O O Hf Hf O O O O Hf O O Hf O O Hf Hf O Hf Hf O Hf Hf O O O Hf O O O O Hf O Hf O O Hf Hf O O O O O O O O B B Mo O O O Mo O O B O O B O O Mo O O O O O O O Mo", "tags": "10001001011011011111001100001111101001110010110010011001110010110010011122221221212122121122222112222121121211221221121211111121211221122211111111111111111111111111111111", "positions_angstrom": [[0.678, 3.051, 10.684], [0.858, 0.258, 6.661], [0.683, 7.931, 6.313], [0.767, 7.976, 7.943], [6.985, 2.187, 12.937], [5.648, 7.048, 6.568], [1.409, 3.101, 6.726], [4.075, 5.893, 12.945], [6.904, 7.275, 5.515], [3.116, 1.439, 11.89], [7.758, 4.201, 14.634], [8.52, 2.298, 8.189], [4.608, 1.993, 12.027], [5.998, 10.35, 12.035], [2.857, 6.079, 8.033], [2.807, 10.421, 12.27], [3.145, 5.368, 14.18], [6.087, 1.438, 11.78], [5.415, 7.861, 11.679], [1.945, 8.932, 10.226], [10.346, 3.455, 6.468], [1.143, 9.414, 5.779], [2.228, 2.317, 12.873], [9.606, 8.83, 11.188], [4.306, 6.373, 5.912], [8.108, 4.556, 6.967], [7.948, 8.412, 7.6], [8.141, 2.042, 5.715], [0.292, 9.348, 12.215], [7.658, 2.586, 9.564], [9.427, 4.873, 11.301], [0.842, 5.728, 9.629], [3.956, 7.121, 11.896], [8.178, 8.204, 5.979], [6.459, 9.042, 11.224], [1.36, 10.481, 8.184], [1.685, 6.778, 5.785], [2.753, 1.612, 10.321], [6.387, 9.277, 9.616], [2.709, 7.97, 12.523], [8.206, 0.493, 6.269], [6.148, 6.028, 7.716], [9.851, 3.348, 11.503], [6.993, 0.261, 7.364], [1.74, 4.7, 13.679], [1.883, 9.179, 11.844], [1.627, 2.932, 8.313], [8.802, 3.104, 6.792], [9.948, 9.507, 9.742], [5.395, 8.51, 7.297], [6.852, 3.969, 9.218], [8.703, 2.488, 10.798], [3.423, 6.668, 10.446], [9.749, 0.4, 6.783], [2.838, 5.842, 6.439], [2.017, 2.946, 9.836], [9.819, 5.948, 10.172], [9.908, 7.279, 11.024], [6.639, 9.308, 8.032], [1.596, 1.596, 6.093], [1.182, 3.186, 13.692], [2.412, 4.269, 6.153], [8.047, 8.921, 11.608], [6.513, 1.632, 10.21], [9.667, 7.594, 5.79], [8.064, 9.692, 5.274], [2.483, 5.717, 9.556], [0.899, 9.18, 9.034], [7.376, 5.182, 8.284], [8.602, 5.953, 9.078], [10.192, 3.067, 13.06], [2.95, 4.242, 10.043], [4.66, 6.424, 22.98], [4.329, 8.174, 24.791], [3.181, 9.924, 24.365], [7.138, 4.674, 24.744], [8.424, 4.458, 20.27], [9.582, 8.177, 24.788], [7.181, 9.928, 22.785], [4.981, 0.641, 17.344], [0.517, 1.175, 23.258], [3.402, 6.601, 18.952], [5.774, 4.674, 23.266], [6.125, 8.141, 21.108], [3.184, 2.924, 24.362], [1.886, 4.68, 24.741], [10.409, 1.079, 17.404], [7.187, 6.418, 22.783], [1.244, 8.075, 16.736], [2.326, 6.339, 17.194], [4.657, 2.924, 22.972], [4.655, 9.927, 22.98], [9.908, 6.428, 22.975], [1.885, 1.175, 24.731], [9.582, 4.68, 24.791], [2.356, 10.114, 20.628], [0.756, 8.094, 21.2], [8.437, 6.425, 24.368], [5.772, 1.177, 23.27], [9.58, 1.17, 24.786], [8.435, 2.926, 24.373], [4.065, 4.812, 17.244], [1.932, 2.928, 22.778], [7.391, 6.24, 20.687], [6.88, 0.267, 17.495], [7.187, 2.925, 22.787], [0.735, 4.903, 20.991], [9.908, 2.929, 22.983], [0.775, 1.13, 21.14], [4.87, 8.178, 19.351], [9.901, 9.925, 22.97], [7.14, 8.174, 24.737], [1.892, 2.913, 20.654], [1.932, 9.922, 22.778], [1.936, 6.424, 22.778], [7.163, 2.742, 20.484], [4.818, 4.742, 19.235], [4.326, 1.179, 24.791], [10.126, 4.918, 19.012], [3.184, 6.424, 24.366], [3.198, 4.525, 20.431], [7.348, 10.04, 20.75], [2.172, 6.483, 20.653], [3.146, 1.424, 20.445], [1.053, 4.958, 17.561], [9.382, 6.339, 15.322], [0.522, 4.679, 23.264], [0.202, 2.941, 19.404], [1.888, 8.177, 24.735], [8.726, 4.686, 17.417], [0.731, 9.779, 19.418], [8.435, 9.924, 24.367], [7.138, 1.179, 24.746], [9.92, 1.034, 19.482], [6.048, 6.369, 19.216], [4.328, 4.67, 24.786], [0.521, 8.178, 23.26], [5.77, 8.176, 23.266], [8.65, 1.137, 21.039], [6.079, 1.094, 21.162], [6.014, 4.699, 21.141], [2.194, 2.406, 17.746], [8.902, 6.754, 19.233], [3.327, 8.263, 20.84], [2.825, 6.463, 15.292], [1.115, 2.556, 15.195], [3.828, 0.04, 17.689], [6.306, 7.927, 16.688], [9.941, 8.228, 19.83], [5.809, 3.116, 19.09], [6.276, 9.666, 19.103], [4.024, 4.21, 14.914], [1.434, 1.408, 16.601], [2.767, 0.109, 16.79], [8.744, 8.218, 21.192], [1.042, 9.077, 15.986], [5.899, 3.696, 16.196], [5.097, 7.98, 17.302], [4.646, 4.24, 16.137], [6.733, 6.649, 16.193], [0.794, 10.128, 15.342], [8.099, 5.433, 15.91], [0.785, 6.878, 19.153], [7.138, 8.999, 16.578], [3.586, 9.811, 18.839], [7.522, 1.377, 15.768], [5.074, 1.725, 14.71], [8.877, 9.596, 19.12], [7.932, 1.511, 18.762], [6.567, 2.478, 14.784]]}, "run_times": ["melt and quench of 2 cells with the learned potential PET-MAD, 64 runs (170 atoms): 2,168 to 5,358 s each on 4 vCPUs (AMD EPYC, Intel Xeon).", "r²SCAN relaxation, 128 runs (170 atoms): 112 to 1,341 s each on 16 vCPUs (AMD EPYC, Intel Xeon).", "HSE06 single point, 4 runs (170 atoms): 652 to 922 s each on 16 vCPUs (AMD EPYC, Intel Xeon)."]}